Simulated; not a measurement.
{"formula": "IrP3O9", "space_group": "P-1", "property": "infrared spectrum", "method": {"name": "r²SCAN, from the harmonic vibrations at Γ and the Born charges", "program": "dft", "known_error": "In our tests of r²SCAN on 200 measured infrared and Raman lines of 41 crystals, half of the frequencies were within 1.6% and nine in ten within 7%, soft ones worst, but no intensity was compared with a measurement."}, "notes": ["By symmetry, the optical modes are 36Ag, seen in Raman spectra alone; and 39Au, seen in infrared spectra alone.", "Only a few kinds of bond are examined in naming a mode's motion, so it may also stretch others.", "The lines are at their harmonic, transverse frequencies. Stability away from Γ wasn't calculated. Intensities are areas, averaged over directions and for a mole of the formula as it's written. A relative one has the largest as 100, and is null where symmetry forbids the line. Only the main shares of the kinetic energy are given.", "The values leave out spin–orbit coupling.", "The remaining notes are on the crystal's structure and ground state.", "In our tests on compounds of Rh, Ir, Pd, Pt or Au with oxygen or a halogen, the gap in r²SCAN was typically 30 to 50% narrower than HSE06's, which may itself be too wide.", "With spin–orbit coupling a gap in r²SCAN is usually too narrow, so it needn't be nearer the real one than the gap without."], "caution": "Some of these results are doubtful; see the notes after them.", "values": {"infrared_active_lines": 39, "strongest_line_cm-1": 1171, "its_intensity_km_per_mol": 2187, "total_intensity_km_per_mol": 10827, "highest_polar_longitudinal_frequency_cm-1": 1274, "lines": [{"frequency_cm-1": 68, "symmetry": "Ag", "relative_intensity": null, "raman_active": true, "kinetic_energy": "O 71%, P 29%"}, {"frequency_cm-1": 93, "symmetry": "Au", "relative_intensity": 0, "raman_active": false, "kinetic_energy": "Ir 57%, O 31%"}, {"frequency_cm-1": 102, "symmetry": "Ag", "relative_intensity": null, "raman_active": true, "kinetic_energy": "O 85%"}, {"frequency_cm-1": 114, "symmetry": "Ag", "relative_intensity": null, "raman_active": true, "kinetic_energy": "O 68%, P 32%"}, {"frequency_cm-1": 116, "symmetry": "Au", "relative_intensity": 0, "raman_active": false, "kinetic_energy": "Ir 56%, O 37%"}, {"frequency_cm-1": 120, "symmetry": "Au", "relative_intensity": 0, "raman_active": false, "kinetic_energy": "Ir 62%, O 30%"}, {"frequency_cm-1": 137, "symmetry": "Ag", "relative_intensity": null, "raman_active": true, "kinetic_energy": "O 66%, P 34%"}, {"frequency_cm-1": 160, "symmetry": "Ag", "relative_intensity": null, "raman_active": true, "kinetic_energy": "O 76%, P 24%"}, {"frequency_cm-1": 163, "symmetry": "Au", "relative_intensity": 0, "raman_active": false, "kinetic_energy": "O 62%, Ir 32%"}, {"frequency_cm-1": 172, "symmetry": "Au", "relative_intensity": 0, "raman_active": false, "kinetic_energy": "O 71%, P 16%"}, {"frequency_cm-1": 178, "symmetry": "Au", "relative_intensity": 0, "raman_active": false, "kinetic_energy": "O 61%, Ir 26%"}, {"frequency_cm-1": 179, "symmetry": "Ag", "relative_intensity": null, "raman_active": true, "kinetic_energy": "O 83%, P 17%"}, {"frequency_cm-1": 187, "symmetry": "Au", "relative_intensity": 0, "raman_active": false, "kinetic_energy": "O 64%, Ir 20%, P 16%"}, {"frequency_cm-1": 203, "symmetry": "Au", "relative_intensity": 0, "raman_active": false, "kinetic_energy": "O 66%, P 19%, Ir 16%"}, {"frequency_cm-1": 218, "symmetry": "Ag", "relative_intensity": null, "raman_active": true, "kinetic_energy": "O 83%, P 17%"}, {"frequency_cm-1": 233, "symmetry": "Au", "relative_intensity": 0, "raman_active": false, "kinetic_energy": "O 58%, Ir 34%"}, {"frequency_cm-1": 253, "symmetry": "Au", "relative_intensity": 0, "raman_active": false, "kinetic_energy": "O 77%, Ir 16%"}, {"frequency_cm-1": 261, "symmetry": "Ag", "relative_intensity": null, "raman_active": true, "kinetic_energy": "O 79%, P 21%"}, {"frequency_cm-1": 269, "symmetry": "Au", "relative_intensity": 0, "raman_active": false, "kinetic_energy": "O 73%, Ir 17%"}, {"frequency_cm-1": 271, "symmetry": "Ag", "relative_intensity": null, "raman_active": true, "kinetic_energy": "O 96%"}, {"frequency_cm-1": 288, "symmetry": "Ag", "relative_intensity": null, "raman_active": true, "kinetic_energy": "O 86%"}, {"frequency_cm-1": 299, "symmetry": "Au", "relative_intensity": 4, "raman_active": false, "kinetic_energy": "O 62%, Ir 25%"}, {"frequency_cm-1": 307, "symmetry": "Ag", "relative_intensity": null, "raman_active": true, "kinetic_energy": "O 68%, P 32%"}, {"frequency_cm-1": 322, "symmetry": "Au", "relative_intensity": 4, "raman_active": false, "kinetic_energy": "O 54%, P 28%, Ir 18%"}, {"frequency_cm-1": 333, "symmetry": "Ag", "relative_intensity": null, "raman_active": true, "kinetic_energy": "O 83%, P 17%"}, {"frequency_cm-1": 343, "symmetry": "Au", "relative_intensity": 2, "raman_active": false, "kinetic_energy": "O 75%, P 17%"}, {"frequency_cm-1": 351, "symmetry": "Au", "relative_intensity": 2, "raman_active": false, "kinetic_energy": "O 80%"}, {"frequency_cm-1": 366, "symmetry": "Ag", "relative_intensity": null, "raman_active": true, "kinetic_energy": "O 92%"}, {"frequency_cm-1": 371, "symmetry": "Ag", "relative_intensity": null, "raman_active": true, "kinetic_energy": "O 86%"}, {"frequency_cm-1": 379, "symmetry": "Au", "relative_intensity": 0, "raman_active": false, "kinetic_energy": "O 90%"}, {"frequency_cm-1": 391, "symmetry": "Au", "relative_intensity": 2, "raman_active": false, "kinetic_energy": "O 67%, P 26%"}, {"frequency_cm-1": 394, "symmetry": "Ag", "relative_intensity": null, "raman_active": true, "kinetic_energy": "O 86%"}, {"frequency_cm-1": 403, "symmetry": "Au", "relative_intensity": 0, "raman_active": false, "kinetic_energy": "O 74%, P 19%"}, {"frequency_cm-1": 430, "symmetry": "Ag", "relative_intensity": null, "raman_active": true, "kinetic_energy": "O 90%"}, {"frequency_cm-1": 445, "symmetry": "Au", "relative_intensity": 2, "raman_active": false, "kinetic_energy": "O 81%"}, {"frequency_cm-1": 460, "symmetry": "Ag", "relative_intensity": null, "raman_active": true, "kinetic_energy": "O 63%, P 37%"}, {"frequency_cm-1": 461, "symmetry": "Au", "relative_intensity": 19, "raman_active": false, "kinetic_energy": "O 61%, P 36%"}, {"frequency_cm-1": 496, "symmetry": "Au", "relative_intensity": 1, "raman_active": false, "kinetic_energy": "O 67%, P 28%"}, {"frequency_cm-1": 497, "symmetry": "Ag", "relative_intensity": null, "raman_active": true, "kinetic_energy": "O 66%, P 34%"}, {"frequency_cm-1": 517, "symmetry": "Ag", "relative_intensity": null, "raman_active": true, "kinetic_energy": "O 79%, P 21%"}, {"frequency_cm-1": 527, "symmetry": "Au", "relative_intensity": 3, "raman_active": false, "kinetic_energy": "O 88%"}, {"frequency_cm-1": 540, "symmetry": "Ag", "relative_intensity": null, "raman_active": true, "kinetic_energy": "O 85%, P 15%"}, {"frequency_cm-1": 544, "symmetry": "Au", "relative_intensity": 9, "raman_active": false, "kinetic_energy": "O 87%"}, {"frequency_cm-1": 553, "symmetry": "Ag", "relative_intensity": null, "raman_active": true, "kinetic_energy": "O 87%"}, {"frequency_cm-1": 560, "symmetry": "Au", "relative_intensity": 12, "raman_active": false, "kinetic_energy": "O 74%, P 21%"}, {"frequency_cm-1": 563, "symmetry": "Ag", "relative_intensity": null, "raman_active": true, "kinetic_energy": "O 73%, P 27%"}, {"frequency_cm-1": 580, "symmetry": "Au", "relative_intensity": 21, "raman_active": false, "kinetic_energy": "O 70%, P 25%"}, {"frequency_cm-1": 587, "symmetry": "Au", "relative_intensity": 15, "raman_active": false, "kinetic_energy": "O 78%, P 20%"}, {"frequency_cm-1": 601, "symmetry": "Ag", "relative_intensity": null, "raman_active": true, "kinetic_energy": "O 77%, P 23%"}, {"frequency_cm-1": 615, "symmetry": "Ag", "relative_intensity": null, "raman_active": true, "kinetic_energy": "O 81%, P 19%"}, {"frequency_cm-1": 624, "symmetry": "Au", "relative_intensity": 1, "raman_active": false, "kinetic_energy": "O 81%, P 16%"}, {"frequency_cm-1": 688, "symmetry": "Au", "relative_intensity": 2, "raman_active": false, "kinetic_energy": "O 60%, P 40%"}, {"frequency_cm-1": 689, "symmetry": "Ag", "relative_intensity": null, "raman_active": true, "kinetic_energy": "O 59%, P 41%"}, {"frequency_cm-1": 752, "symmetry": "Au", "relative_intensity": 4, "raman_active": false, "kinetic_energy": "P 64%, O 36%"}, {"frequency_cm-1": 756, "symmetry": "Ag", "relative_intensity": null, "raman_active": true, "kinetic_energy": "P 66%, O 34%"}, {"frequency_cm-1": 776, "symmetry": "Au", "relative_intensity": 3, "raman_active": false, "kinetic_energy": "P 60%, O 40%"}, {"frequency_cm-1": 786, "symmetry": "Ag", "relative_intensity": null, "raman_active": true, "kinetic_energy": "P 58%, O 42%"}, {"frequency_cm-1": 920, "symmetry": "Ag", "relative_intensity": null, "raman_active": true, "kinetic_energy": "O 84%, P 16%", "motion": "stretches P–O"}, {"frequency_cm-1": 920, "symmetry": "Au", "relative_intensity": 93, "raman_active": false, "kinetic_energy": "O 85%, P 15%", "motion": "stretches P–O"}, {"frequency_cm-1": 1028, "symmetry": "Au", "relative_intensity": 46, "raman_active": false, "kinetic_energy": "O 73%, P 27%", "motion": "stretches P–O"}, {"frequency_cm-1": 1040, "symmetry": "Au", "relative_intensity": 81, "raman_active": false, "kinetic_energy": "O 71%, P 29%", "motion": "stretches P–O"}, {"frequency_cm-1": 1050, "symmetry": "Ag", "relative_intensity": null, "raman_active": true, "kinetic_energy": "O 80%, P 20%", "motion": "stretches P–O"}, {"frequency_cm-1": 1081, "symmetry": "Au", "relative_intensity": 0, "raman_active": false, "kinetic_energy": "O 89%", "motion": "stretches P–O"}, {"frequency_cm-1": 1089, "symmetry": "Au", "relative_intensity": 0, "raman_active": false, "kinetic_energy": "O 90%", "motion": "stretches P–O"}, {"frequency_cm-1": 1091, "symmetry": "Ag", "relative_intensity": null, "raman_active": true, "kinetic_energy": "O 90%", "motion": "stretches P–O"}, {"frequency_cm-1": 1097, "symmetry": "Ag", "relative_intensity": null, "raman_active": true, "kinetic_energy": "O 83%, P 17%", "motion": "stretches P–O"}, {"frequency_cm-1": 1123, "symmetry": "Ag", "relative_intensity": null, "raman_active": true, "kinetic_energy": "O 69%, P 31%", "motion": "stretches P–O"}, {"frequency_cm-1": 1141, "symmetry": "Au", "relative_intensity": 4, "raman_active": false, "kinetic_energy": "O 70%, P 30%", "motion": "stretches P–O"}, {"frequency_cm-1": 1159, "symmetry": "Ag", "relative_intensity": null, "raman_active": true, "kinetic_energy": "O 72%, P 28%", "motion": "stretches P–O"}, {"frequency_cm-1": 1165, "symmetry": "Au", "relative_intensity": 4, "raman_active": false, "kinetic_energy": "O 57%, P 43%", "motion": "stretches P–O"}, {"frequency_cm-1": 1171, "symmetry": "Au", "relative_intensity": 100, "raman_active": false, "kinetic_energy": "O 57%, P 43%", "motion": "stretches P–O"}, {"frequency_cm-1": 1185, "symmetry": "Au", "relative_intensity": 58, "raman_active": false, "kinetic_energy": "O 56%, P 44%", "motion": "stretches P–O"}, {"frequency_cm-1": 1214, "symmetry": "Ag", "relative_intensity": null, "raman_active": true, "kinetic_energy": "O 59%, P 41%", "motion": "stretches P–O"}, {"frequency_cm-1": 1218, "symmetry": "Ag", "relative_intensity": null, "raman_active": true, "kinetic_energy": "O 59%, P 41%", "motion": "stretches P–O"}, {"frequency_cm-1": 1284, "symmetry": "Ag", "relative_intensity": null, "raman_active": true, "kinetic_energy": "O 57%, P 43%", "motion": "stretches P–O"}]}, "structure": {"cell": {"a": 5.012, "b": 7.053, "c": 10.382, "alpha": 98.48, "beta": 92.13, "gamma": 92.15}, "sites": [["Ir", "1a", 0, 0, 0], ["Ir", "1g", 0, 0.5, 0.5], ["P", "2i", 0.2363, 0.3076, 0.2303], ["P", "2i", 0.4767, 0.0478, 0.8202], ["P", "2i", 0.4997, 0.3349, 0.6411], ["O", "2i", 0.0858, 0.2925, 0.3505], ["O", "2i", 0.0904, 0.2688, 0.1003], ["O", "2i", 0.1873, 0.0789, 0.8429], ["O", "2i", 0.2042, 0.3538, 0.6254], ["O", "2i", 0.3297, 0.8779, 0.0689], ["O", "2i", 0.3385, 0.6613, 0.4769], ["O", "2i", 0.3807, 0.5133, 0.2387], ["O", "2i", 0.452, 0.8608, 0.3062], ["O", "2i", 0.485, 0.1721, 0.2305]], "relaxed_in": "r²SCAN", "starting_structure": "a calculated one from the Materials Project"}, "ground_state": {"method": "r²SCAN", "program": "dft", "energy_above_hull_meV_per_atom": 0, "magnetic_order": "none"}, "notes_on_the_results": {"notes": ["The second strongest line, at 920 cm⁻¹, is 93% as strong as the strongest, so a small error could make them change places.", "The Born charges, as means over directions and each element's atoms, are 2.59 for Ir, 3.93 for P and −1.60 for O. A line's dipole needn't follow from the mean Born charges, since their principal values run from 1.79 to 3.46 for Ir, from 2.76 to 5.10 for P and from −4.05 to −0.62 for O."]}, "run_times": {"this_property": ["r²SCAN DFPT Γ-point phonons, permittivity and Born charges with their ground state (26 atoms, 48 k-points, further k-points of its own for the field's response): 98 s on 16 vCPUs (AMD EPYC)."]}}